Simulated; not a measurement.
{"formula": "SnNb2O6", "space_group": "C2/c", "property": "relaxed structure and ground state", "method": {"name": "LDA", "program": "dft", "in_general": "The crystal is relaxed with density functional theory in a plane-wave PAW code, using LDA, the local density approximation, with spin. DFT starts from a learned potential's guess (PET-MAD or PET-OMat) where that lies near the starting structure, and from the starting structure too where the guess goes far. A few collinear magnetic orders are tried wherever a moment survives, and the relaxation keeps the starting symmetry unless such an order lowers it. All this is at 0 K, for perfectly ordered crystals, without zero-point energy, spin–orbit coupling, a Hubbard U or long-range dispersion forces.", "caveats": ["Its PAW files were made for PBE, and in tests two programs' LDA formation energies typically differed by 0.01 eV per atom, and by 0.02 in oxides."]}, "structure": {"cell": {"a": 16.947, "b": 4.835, "c": 5.494, "beta": 91.02}, "sites": [["Sn", "4e", 0, 0.2358, 0.25], ["Nb", "8f", 0.1694, 0.2393, 0.6717], ["O", "8f", 0.0725, 0.0763, 0.5878], ["O", "8f", 0.1419, 0.4623, 0.928], ["O", "8f", 0.2198, 0.0626, 0.3514]], "relaxed_in": "LDA", "starting_structure": "a measured one from the Crystallography Open Database", "before_relaxation": {"space_group": "C2/c", "cell": {"a": 17.093, "b": 4.877, "c": 5.558, "beta": 90.85}, "sites": [["Sn", "4e", 0, 0.2405, 0.25], ["Nb", "8f", 0.1699, 0.2419, 0.6723], ["O", "8f", 0.0731, 0.0799, 0.5987], ["O", "8f", 0.1426, 0.4581, 0.9308], ["O", "8f", 0.2192, 0.0632, 0.3527]]}}, "values": {"volume_Å3_per_atom": 12.5, "density_g_per_cm3": 5.91, "formation_energy_eV_per_atom": -2.694, "band_gap_eV": 1.63, "least_direct_gap_eV": 1.71, "magnetic_order": "none"}, "measured": ["Measured at an unlisted temperature: a = 17.093 Å, b = 4.877 Å, c = 5.558 Å and β = 90.85° (Ercit and Černý, The Canadian Mineralogist 26, 899, 1988; COD 9004194). The relaxed volume is 2.8% smaller. In the measured cell, the relaxed fractional coordinates put every atom within 0.07 Å of its measured place."], "notes_on_the_results": {"notes": ["Relaxed SnNb₂O₆: space group C2/c, 18 atoms in the primitive cell, 12.50 Å³ per atom, 5.91 g/cm³", "Neighbours: Sn has 4 O (2 at 2.15 and 2 at 2.34 Å) [SnO₄, all to one side, with angles of 75, 79, 91 and 141°]. Nb has 6 O at 1.84 to 2.15 Å [NbO₆ octahedron, uneven bonds, angles 76 to 102°]. O1 has 1 Nb at 1.87 Å and 2 Sn at 2.15 and 2.34 Å. O2 has 2 Nb at 1.84 and 2.02 Å (150° apart). O3 has 3 Nb (1 at 1.95, 1 at 2.11 and 1 at 2.15 Å). The shortest Nb–Nb distance is 3.35 Å, Sn–Sn 3.57 Å and Sn–Nb 3.66 Å.", "Formation energy: −2.694 eV per atom, from white Sn (space group I4_1/amd; LDA puts this form 18 meV per atom lower than grey Sn), bcc Nb (space group Im-3m) and O₂ molecules.", "Magnetism: no moments survive from a start with parallel spins.", "Band gap (LDA): 1.63 eV, indirect, from the zone-boundary point k = (1, 0, 0) to a point near k = (0.96, 0.26, −0.14). The least direct gap is 1.71 eV, at a point near k = (1, 0.2, 0). Here k is in the reciprocal axes of the conventional cell."]}, "run_times": {"this_calculation": ["LDA single point, 2 runs (18 atoms): 19 s (48 k-points, spin-polarised) and 22 s (192 k-points) on 4 vCPUs (Intel Xeon).", "LDA relaxation (18 atoms, 48 k-points, 8 steps): 25 s on 4 vCPUs (Intel Xeon).", "LDA single point with band energies (18 atoms, 48 k-points, bands at 94 k-points): 8 s on 16 vCPUs (Intel Xeon).", "LDA single point with band energies, 2 runs (18 atoms, 48 k-points): 16 s (bands at 30 k-points) and 17 s (bands at 38 k-points) on 4 vCPUs (Intel Xeon).", "Together these used 8.7 vCPU-minutes."]}}